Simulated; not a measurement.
{"formula": "Cd2As3I", "space_group": "C2/c", "property": "Seebeck coefficient against doping and temperature", "of": {"carriers": "holes"}, "method": {"name": "Boltzmann equation at a constant relaxation time, on r²SCAN's bands with spin–orbit coupling and without rVV10", "program": "The DFT code and BoltzTraP2 26.3.1", "known_error": "In our only tests with gaps over 1 eV in r²SCAN, on three oxides and TiCoSb, whose gaps reach 2.2 eV, it fell short of all 14 measured coefficients, typically by a third."}, "notes": ["BoltzTraP2 interpolated the bands from 482 k-points that symmetry leaves distinct, and misses further points near the edges by about 1 meV.", "Each mass is that of one parabolic band with as many holes and the same conductivity or Seebeck coefficient.", "The values without an axis are for grains of all orientations side by side. In so low a symmetry the axes are the conductivity's principal ones, which are found anew at each doping and temperature.", "While one sign of carrier conducts, the coefficient depends on how the relaxation time changes with energy, and not on its length. The second set of values has scattering in proportion to the density of states, which in doped crystals missed measurements by more, nearly always falling short, and sometimes had the wrong sign.", "Doping only moves the Fermi level in the static crystal's bands, which is crude at 10²¹ per cm³. Phonon drag and polarons are left out, and whether the crystal can be so doped or so heated isn't calculated.", "The remaining notes are on the crystal's structure and ground state.", "The gap in r²SCAN+rVV10 is typically 20 to 30% too narrow, by our tests."], "caution": "Some of these results are doubtful; see the notes after them.", "structure": {"cell": {"a": 8.469, "b": 9.619, "c": 7.98, "beta": 100.77}, "sites": [["Cd", "8f", 0.2452, 0.1444, 0.2917], ["As", "4e", 0, 0.7903, 0.25], ["As", "8f", 0.1242, 0.0476, 0.9703], ["I", "4e", 0, 0.3733, 0.25]], "relaxed_in": "r²SCAN+rVV10", "starting_structure": "a measured one from the Crystallography Open Database"}, "values": {"net_doping_per_cm3": [1e+18, 1e+19, 1e+20, 1e+21], "seebeck_coefficient_microvolt_per_K": {"300 K": [504, 310, 148, 79], "600 K": [647, 451, 266, 119], "900 K": [663, 515, 321, 140]}, "seebeck_coefficient_with_scattering_by_density_of_states_microvolt_per_K": {"300 K": [426, 232, 66, 46], "600 K": [541, 344, 160, 70], "900 K": [436, 420, 231, 92]}, "seebeck_coefficient_by_axis_microvolt_per_K": {"best conducting": {"300 K": [507, 313, 150, 81], "600 K": [650, 453, 268, 122], "900 K": [681, 517, 323, 142]}, "second": {"300 K": [499, 306, 147, 84], "600 K": [651, 455, 271, 126], "900 K": [671, 522, 329, 149]}, "third": {"300 K": [500, 307, 146, 65], "600 K": [635, 438, 252, 99], "900 K": [598, 496, 302, 121]}}, "conductivity_over_relaxation_time_1e18_per_ohm_m_s": {"300 K": [0.041, 0.4, 3.5, 22], "600 K": [0.029, 0.29, 2.7, 22], "900 K": [0.025, 0.24, 2.3, 20]}, "conductivity_over_relaxation_time_by_axis_1e18_per_ohm_m_s": {"best conducting": {"300 K": [0.065, 0.64, 5.7, 36], "600 K": [0.048, 0.47, 4.5, 36], "900 K": [0.04, 0.39, 3.8, 33]}, "second": {"300 K": [0.033, 0.32, 2.7, 18], "600 K": [0.023, 0.23, 2.2, 18], "900 K": [0.02, 0.2, 1.9, 17]}, "third": {"300 K": [0.025, 0.25, 2.1, 12], "600 K": [0.017, 0.17, 1.6, 11], "900 K": [0.014, 0.13, 1.2, 9.7]}}, "undoped_seebeck_coefficient_microvolt_per_K": {"600 K": -518, "900 K": -394}, "undoped_seebeck_coefficient_with_scattering_by_density_of_states_microvolt_per_K": {"600 K": -858, "900 K": -606}, "undoped_seebeck_coefficient_by_axis_microvolt_per_K": {"best conducting": {"600 K": -497, "900 K": -360}, "second": {"600 K": -756, "900 K": -558}, "third": {"600 K": -178, "900 K": -226}}, "undoped_conductivity_over_relaxation_time_1e18_per_ohm_m_s": {"600 K": 0.00013, "900 K": 0.01}, "undoped_conductivity_over_relaxation_time_by_axis_1e18_per_ohm_m_s": {"best conducting": {"600 K": 0.00018, "900 K": 0.014}, "second": {"600 K": 0.00013, "900 K": 0.0097}, "third": {"600 K": 8.3e-05, "900 K": 0.0067}}, "undoped_carriers_of_each_sign_per_cm3": {"600 K": 1100000000000000.0, "900 K": 9.4e+16}, "fermi_level_below_the_valence_band_top_eV": {"300 K": [-0.09, -0.02, 0.06, 0.18], "600 K": [-0.25, -0.13, 0.0, 0.17], "900 K": [-0.44, -0.26, -0.08, 0.14]}, "conductivity_mass_in_electron_masses": {"300 K": [0.69, 0.7, 0.81, 1.3], "600 K": [0.96, 0.97, 1.0, 1.3], "900 K": [1.2, 1.2, 1.2, 1.4]}, "seebeck_mass_in_electron_masses": {"300 K": [1.1, 1.1, 1.3, 2.7], "600 K": [1.6, 1.7, 1.8, 2.2], "900 K": [1.8, 1.8, 1.9, 1.9]}, "highest_power_factor_over_relaxation_time_1e10_W_per_m_K2_s": {"300 K": 14, "600 K": 32, "900 K": 41}, "doping_at_that_power_factor_per_cm3": {"300 K": 9e+20, "600 K": 7e+20, "900 K": 7e+20}, "seebeck_coefficient_at_that_power_factor_microvolt_per_K": {"300 K": 82, "600 K": 138, "900 K": 170}, "with_a_coefficient_of_at_least_100_microvolt_per_K": {"highest_power_factor_over_relaxation_time_1e10_W_per_m_K2_s": {"300 K": 12}, "doping_at_that_power_factor_per_cm3": {"300 K": 5e+20}, "seebeck_coefficient_at_that_power_factor_microvolt_per_K": {"300 K": 100}}, "gap_of_these_bands_eV": 1.12}, "ground_state": {"method": "r²SCAN+rVV10", "program": "dft", "energy_above_hull_meV_per_atom": 0, "magnetic_order": "none"}, "notes_on_the_results": {"notes": ["The undoped crystal's own electrons and holes change the coefficient by 10 μV/K or more up to 10¹⁸ per cm³ at 900 K, and the second set's often at heavier doping and lower temperature too. Those values hang on the gap, and on giving electrons and holes the same relaxation time. r²SCAN usually makes a gap too narrow. HSE06 gives these bands a gap of 1.44 eV.", "The bands have a gap of 1.12 eV, against a gap of 1.12 eV without spin–orbit coupling.", "Within 0.3 eV of their top, the valence bands have maxima at a point near k = (0.77, 0, −0.19) (2 valleys) and at Γ (one valley, 0.19 eV lower). Here k is in the reciprocal axes of the conventional cell. Valleys with a barrier of under 15 meV between them count as one.", "The undoped values hang on the gap, and the coefficient above all on the assumption that electrons and holes have the same relaxation time. At 600 and 900 K they hold only for a perfect crystal, since a real one's defects can outnumber so few carriers. At 600 K the coefficient can be tens of μV/K off, since the sums count no state over 18 kT from the Fermi level. At 300 K the gap is too wide for the sums to give them.", "The highest power factor is sought among the dopings of 10¹⁷ to 10²¹ per cm³ that give the coefficient the carriers' own sign, and leave the Fermi level within 0.5 eV of the gap. At 300 K its coefficient is under 100 μV/K in size, so the carriers' own conduction of heat would leave a poor thermoelectric."]}, "run_times": {"this_property": ["r²SCAN single point, 2 runs (12 atoms): 10 s (32 k-points) and 28 s (147 k-points) on 4 vCPUs (AMD EPYC).", "r²SCAN single point with band energies, 3 runs (12 atoms, 32 k-points): from 7 s (bands at 54 k-points) to 16 s (bands at 86 k-points) on 16 vCPUs (AMD EPYC), summing to 33 s.", "r²SCAN+SOC single point with band energies, 5 runs (12 atoms, 32 k-points): from 35 s (bands at 111 k-points) to 77 s (bands at 110 k-points) on 16 vCPUs, summing to 3.9 min.", "BoltzTraP2, band interpolation and Boltzmann transport (12 atoms, 8 bands, 482 irreducible k-points): 4 s on 4 vCPUs (Intel Xeon).", "BoltzTraP2, band interpolation and search for valleys (12 atoms, 8 bands, 482 irreducible k-points): 3 s on 4 vCPUs (Intel Xeon).", "Together these used 74 vCPU-minutes."]}}